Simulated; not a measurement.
{"formula": "InSbS4", "space_group": "Imma", "property": "orbital make-up of the electronic states", "method": {"name": "r²SCAN, with Löwdin's projections of the states", "program": "our DFT code", "known_error": "In our tests on 61 crystals, our DFT code and VASP agreed within 0.05 eV on a centre and 1 point on a share nine times in ten, but another choice of orbitals often changes a share by 10 to 60% of itself, and typically moves a centre by 0.1 eV, or by 0.3 for an early metal's d and 0.7 for a metal's p."}, "notes": ["Our DFT code projects the states on free atoms' orbitals, made orthogonal by Löwdin's method, and our own script averages over energy, so counts and shares are approximate.", "A shell's centre is the mean energy of the middle 80% of its filled states, over all its element's atoms, and its marks are the means around their 10% and 90% points. Its count includes its share of the bonds, so a formally empty shell has one too.", "Energies are from the valence-band top, and states are counted down to −17 eV. A shell may have gaps between its marks, so its centre is a mean and needn't be a level. Weight in a distant band can pull a mark far out, and the centre too.", "The shares of the highest filled and the lowest empty state are means over any states that are degenerate with them. Those within 0.3 eV can differ, since a flatter band nearby can outweigh that state.", "The rest of the states lies in shells that aren't named, such as most elements' outer s, or in no orbital, as between the atoms.", "These states are calculated without spin–orbit coupling, which would split In 5p and Sb 5p."], "caution": "The crystal's structure or ground state is in some doubt; see the notes after the results.", "values": {"filled_shells": {"In 5s": {"electrons_per_atom": 0.9, "centre_eV": -5.88, "lower_mark_eV": -12.8, "upper_mark_eV": -4.0}, "In 5p": {"electrons_per_atom": 1.6, "centre_eV": null, "lower_mark_eV": null, "upper_mark_eV": -1.6}, "Sb 5s": {"electrons_per_atom": 1.4, "centre_eV": -10.18, "lower_mark_eV": -14.7, "upper_mark_eV": -7.7}, "Sb 5p": {"electrons_per_atom": 2.5, "centre_eV": null, "lower_mark_eV": null, "upper_mark_eV": -3.0}, "S 3p": {"electrons_per_atom": 4.5, "centre_eV": -2.24, "lower_mark_eV": -5.3, "upper_mark_eV": -0.5}}, "shares_within_0.3_eV_of_the_valence_band_top_percent": {"S 3p": 97, "the rest": 2}, "shares_within_0.3_eV_of_the_conduction_band_bottom_percent": {"S 3p": 66, "Sb 5s": 27, "Sb 5p": 1, "the rest": 5}, "shares_of_the_highest_filled_state_percent": {"S 3p": 98, "the rest": 2}, "shares_of_the_lowest_empty_state_percent": {"S 3p": 68, "Sb 5s": 27, "the rest": 5}}, "structure": {"cell": {"a": 7.284, "b": 7.559, "c": 10.475}, "sites": [["In", "4a", 0, 0, 0], ["Sb", "4c", 0.25, 0.25, 0.25], ["S", "8h", 0, 0.0116, 0.2543], ["S", "8i", 0.249, 0.25, 0.0126]], "relaxed_in": "r²SCAN", "starting_structure": "a calculated one from the Alexandria database"}, "ground_state": {"method": "r²SCAN", "program": "our DFT code", "energy_above_hull_meV_per_atom": 73, "magnetic_order": "none"}, "notes_on_the_results": {"notes": ["Part of In 5p lies far down, among the s bands, which pull its lower mark down to −13.5 eV, and can pull its centre too, which comes out at −6.13 eV, so neither is given as a value.", "Part of Sb 5p lies far down, among the s bands, which pull its lower mark down to −12.9 eV, and can pull its centre too, which comes out at −6.06 eV, so neither is given as a value.", "The remaining notes are on the crystal's structure and ground state.", "In r²SCAN, a gap as narrow as this crystal's is often half the real one, or less."]}, "run_times": {"this_property": ["Our DFT code, r²SCAN single point with density of states (12 atoms, 6×6×6 k-mesh, 11×11×11 k-mesh for the density of states): 25 s on 16 vCPUs (AMD EPYC)."]}}